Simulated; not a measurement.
{"formula": "Y6Co2Au", "space_group": "Immm", "property": "Mössbauer parameters", "of": {"nucleus": "197Au"}, "method": {"name": "r²SCAN", "program": "dft", "known_error": "Those of linear gold(I) were 11 to 38% too small, and those of square-planar gold(III) up to 1.9 mm/s off, most of all where the measured one is near zero. These runs use the DFT code's usual PAW data, as the ground state did."}, "notes": ["The hyperfine field rests on the calculated magnetic order, leaves out its orbital and dipolar parts, which can be as large, and isn't given as a value. It has hardly been tested at this nucleus, and may be several times off.", "Spin–orbit coupling is left out, which can move the gradients at and beside Au. In our tests it moved some heavy elements' by next to nothing, and Bi's in Bi₂Se₃ by over half.", "The gradients are those of the magnetic state, whose order, uneven filling of the orbitals or slight distortion can give a site a gradient or an asymmetry that the structure's symmetry forbids.", "The line was fitted to shifts from −1.47 to +2.45 mm/s, so one outside that range may be further off.", "The remaining notes are on the crystal's structure and ground state.", "r²SCAN puts the magnetic metals Cr, Fe and Co too low in energy beside many of their compounds, so one that has been made can seem unstable, most of all where that element is among its competing phases.", "r²SCAN can give a metal moments that are too large, or that the real one lacks, and can choose the wrong order."], "values": {"sites": {"Au1": {"isomer_shift_mm_per_s": null, "quadrupole_splitting_mm_per_s": -0.86, "Vzz_1e21_V_per_m2": -7.89, "asymmetry": 0.38, "Vzz_axis": "along a", "contact_hyperfine_field_T": null}, "Au2": {"isomer_shift_mm_per_s": null, "quadrupole_splitting_mm_per_s": -0.99, "Vzz_1e21_V_per_m2": -9.32, "asymmetry": 0.16, "Vzz_axis": "along a", "contact_hyperfine_field_T": null}}}, "structure": {"cell": {"a": 9.332, "b": 9.605, "c": 9.871}, "sites": [["Y", "8l", 0, 0.309, 0.2441], ["Y", "8m", 0.1858, 0, 0.1699], ["Y", "8n", 0.2777, 0.3216, 0], ["Co", "4g", 0, 0.1642, 0], ["Co", "4i", 0, 0, 0.3902], ["Au", "2b", 0, 0.5, 0.5], ["Au", "2d", 0.5, 0, 0.5]], "relaxed_in": "r²SCAN", "starting_structure": "a guess, made by putting other elements into a known structure and scaling its cell"}, "ground_state": {"method": "r²SCAN", "program": "dft", "energy_above_hull_meV_per_atom": 42, "magnetic_order": "antiferromagnetic"}, "notes_on_the_results": {"notes": ["The parameters are for atoms at rest. Velocities are for the γ ray of 77.3 keV. The splitting has the sign of eQVzz, for the ground level's tabulated quadrupole moment Q of +547 mb (Stone, IAEA, INDC(NDS)-0833, 2021). A site's number counts its element's sites in the structure's order.", "At Au1 the isomer shift comes out as +4.56 mm/s.", "At Au1 the calculation gives a contact hyperfine field of size 6.1 T.", "At Au2 the isomer shift comes out as +6.16 mm/s.", "At Au2 the calculation gives a contact hyperfine field of size 70.1 T.", "By Löwdin's projections in the DFT code, Au1's d orbitals hold 9.57 electrons, and dxy + dx²−y² − (dxz + dyz)/2 − dz² is −0.02, with z along the axis of Vzz; Au2's d orbitals hold 9.54 electrons, and dxy + dx²−y² − (dxz + dyz)/2 − dz² is −0.01, with z along the axis of Vzz. These counts move charge from anions to cations, so they compare only between sites with like neighbours, and to about 0.03 electron. A positive imbalance makes Vzz more positive, but uneven p orbitals, which aren't counted, often outweigh it.", "The isomer shift is against a source in Pt, from the density at the nucleus by a straight line that is fitted to the measured shifts of 12 sites. It misses those by nearly a fifth of their range, so the shift isn't given as a value."]}, "run_times": {"this_property": ["r²SCAN single point with electric field gradients (36 atoms, 128 k-points, spin-polarised): 2.8 min on 16 vCPUs (Intel Xeon).", "r²SCAN single point with electric field gradients on a coarser k-mesh as a check (36 atoms, 54 k-points, spin-polarised): 2.8 min on 16 vCPUs (Intel Xeon).", "r²SCAN single point (36 atoms, 108 k-points, spin-polarised): 6.1 min on 16 vCPUs (Intel Xeon).", "Together these used 3.1 vCPU-hours."]}}